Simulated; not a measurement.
{"formula": "KTlGeSe2S", "space_group": "C2/m", "property": "relaxed structure and formation energy", "method": {"name": "r²SCAN+rVV10", "program": "our DFT code"}, "notes": ["The values with spin–orbit coupling rest on a further run, with no atom moved. All the others leave it out. In our tests on six compounds, our DFT code and VASP differed by 0.01 eV per atom on average in the coupling's effect on the formation energy.", "The hull is built from a list of measured and predicted phases of these elements, in the same method. Most of those were relaxed by a learned potential and then loosely by DFT, which in a few left the potential's cell as it was.", "Without spin–orbit coupling, which lowers free atoms of Tl, Pb, Bi and Po, the cohesive energy is too high.", "A label such as Se1 counts that element's sites, in the structure's order.", "Our list of phases has no other structure of this formula, so none was compared.", "The gap in r²SCAN+rVV10 is typically 20 to 30% too narrow, by our tests."], "values": {"formation_energy_eV_per_atom": -0.76, "energy_above_hull_meV_per_atom": 0, "cohesive_energy_eV_per_atom": 3.4, "band_gap_eV": 1.69, "gap_is_direct": false, "least_direct_gap_eV": 2.04, "density_g_per_cm3": 4.84, "volume_Å3_per_atom": 28.97, "magnetic_order": "none", "formation_energy_with_spin_orbit_eV_per_atom": -0.737, "band_gap_with_spin_orbit_eV": 1.65, "least_direct_gap_with_spin_orbit_eV": 1.97, "dimensions_of_bonding": 3, "is_polar": false, "nearest_neighbours_Å": {"Ge–S": 2.28, "Ge–Se": 2.3, "Tl–Se": 3.06, "K–Se": 3.36}, "neighbours": {"K": "5 Se (1 at 3.36, 1 at 3.37 and 3 at 3.43 Å), 2 S at 3.52 Å and 1 Tl at 3.96 Å", "Tl": "5 Se at 3.06 to 3.38 Å, 3 Ge (1 at 3.67 and 2 at 3.93 Å) and 1 K at 3.96 Å", "Ge": "2 S at 2.28 Å and 2 Se at 2.30 and 2.32 Å [GeS₂Se₂ tetrahedron, angles 95 to 117°]", "Se1": "1 Ge at 2.30 Å, 3 Tl (1 at 3.24 and 2 at 3.38 Å) and 2 K at 3.37 and 3.43 Å", "Se2": "1 Ge at 2.32 Å, 2 Tl at 3.06 and 3.23 Å and 3 K (1 at 3.36 and 2 at 3.43 Å)", "S": "2 Ge at 2.28 Å (85° apart) and 2 K at 3.52 Å"}, "shortest_distances_of_other_pairs_Å": {"Ge–Ge": 3.08, "Tl–S": 3.6}, "lowest_mixture_of_other_formulas": [{"formula": "Tl2GeSe3", "space_group": "P-1", "share_of_atoms": 0.5, "formation_energy_eV_per_atom": -0.432, "structure_is_from": "the Materials Project"}, {"formula": "K2GeSeS2", "space_group": "P-1", "share_of_atoms": 0.5, "formation_energy_eV_per_atom": -1.08, "structure_is_from": "OQMD"}], "energy_above_that_mixture_meV_per_atom": -4}, "structure": {"cell": {"a": 12.967, "b": 6.742, "c": 9.577, "beta": 123.87}, "sites": [["K", "4i", 0.2163, 0, 0.8358], ["Tl", "4i", 0.3962, 0, 0.6114], ["Ge", "4i", 0.1117, 0, 0.1848], ["Se", "4i", 0.0964, 0, 0.4131], ["Se", "4i", 0.3109, 0, 0.242], ["S", "4g", 0, 0.2496, 0]], "relaxed_in": "r²SCAN+rVV10", "before_relaxation": {"source": "a calculated one from the Open Quantum Materials Database", "space_group": "P-1", "cell": {"a": 6.887, "b": 7.445, "c": 8.909, "alpha": 87.13, "beta": 67.4, "gamma": 64.11}, "sites": [["K", "2i", 0.1143, 0.0798, 0.1714], ["Tl", "2i", 0.2875, 0.3101, 0.6009], ["Ge", "2i", 0.4325, 0.4553, 0.1801], ["Se", "2i", 0.2055, 0.7038, 0.4108], ["Se", "2i", 0.439, 0.8808, 0.7671], ["S", "2i", 0.2496, 0.5061, 0.0023]]}}, "notes_on_the_results": {"notes": ["DFT reaches this structure both by itself and after a learned potential has taken the relaxation's first steps. No distortion of lower symmetry was looked for, except any that an order of spins or orbitals brings, so the crystal may be unstable against one.", "The crystal's relaxation began in space group P-1 with 12 atoms in the primitive cell, and ended within 0.03 Å of the higher symmetry of space group C2/m.", "Through its 5 Se, Tl shares edges with 3 Tl and 1 Ge, and corners with 2 Tl (Tl–Se–Tl 170°) and 3 Ge. Through its 2 Se and 2 S, Ge shares edges with 1 Tl and 1 Ge, and corners with 3 Tl. That count leaves out K.", "The formation energy is relative to bcc K, hcp Tl, diamond Ge, trigonal Se and orthorhombic S₈.", "No moments survive from a start with parallel spins.", "The band gap is indirect, from a point near k = (0.45, 0.47, −0.16) to a point near k = (0.01, 0, −0.32). The least direct gap lies at a point near k = (0.56, 0.48, −0.13). Here k is in the reciprocal axes of the conventional cell."], "on_the_method": {"known_error": "On compounds with a large volume per atom in our tests, it missed measured formation enthalpies by 0.06 eV per atom and volumes by 1.7% on average. Its competing phases and elements may have used any of our builds. Put on one zero, their energies agreed within 0.13 meV per atom in nine of ten, but about one magnetic run in fifty ended in another state."}}, "run_times": {"relaxation_and_ground_state": ["The learned potential PET-MAD, first guess at the structure, which DFT may not use (12 atoms): 17 s on 4 vCPUs (AMD EPYC).", "Our DFT code, r²SCAN+rVV10 single point, 2 runs (12 atoms, 36 k-points, spin-polarised): 13 to 14 s each on 16 vCPUs (Intel Xeon).", "Our DFT code, r²SCAN+rVV10 single point (12 atoms, 18 k-points): 12 s on 4 vCPUs (Intel Xeon).", "Our DFT code, r²SCAN+rVV10 relaxation, 4 runs (12 atoms): from 7 s (18 k-points, 6 steps) to 15 s (32 k-points, 6 steps) on 16 vCPUs, summing to 43 s.", "Our DFT code, r²SCAN+rVV10 single point with band energies, 3 runs (12 atoms, 32 k-points): from 12 s (bands at 89 k-points) to 19 s (bands at 130 k-points) on 16 vCPUs (Intel Xeon), summing to 43 s.", "Our DFT code, r²SCAN+rVV10+SOC single point with band energies (12 atoms, 18 k-points, bands at 14 k-points): 52 s on 16 vCPUs (Intel Xeon).", "Together these used 46 vCPU-minutes."]}}